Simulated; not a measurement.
{"material": "In₀.₉₃₇₅Ga₀.₀₆₂₅P/Zn₀.₄₃₇₅Cd₀.₅₆₂₅Se on InP(110)", "family": "junctions between semiconductors of different families", "design": {"substrate": "InP", "face": "110", "first": "In0.9375Ga0.0625P", "second": "Zn0.4375Cd0.5625Se"}, "junction": "In₀.₉₃₇₅Ga₀.₀₆₂₅P/Zn₀.₄₃₇₅Cd₀.₅₆₂₅Se on InP(110)", "substrate": "InP", "face": "110", "method": "VASP. Each layer is strained to the substrate's lattice and relaxed in r²SCAN+rVV10. Its band edges are HSE06's, plus the shift that spin–orbit coupling gives the valence edge in r²SCAN. A superlattice of the two, relaxed in r²SCAN, lines them up. An alloy's conduction edge is the centre of its lowest unfolded valley. Its valence edge comes from the centre of its cell's three top levels, split again by the standard three-band formula, with its parents' calculated splitting under this strain and the cell's own strength of spin–orbit coupling.", "check_against_measurements": {"summary": "Against 14 measured junctions between families, the barrier for holes missed by 0.38 eV on average and by up to 0.75. Ten have germanium or its tin alloy as one side, six of them from one laboratory, and all ten steps came out too large in size. Only two join a III–V to a II–VI, and both came out about 0.2 eV too small. The other two, with silicon and copper chloride, came out 0.6 eV too small, and silicon-rich layers were left out of these rules after that was seen. Ten were measured on (001), where the offset depends on the interface's make-up, and all were calculated on (110). Barriers for electrons missed by 0.34 on average, their changes were no better than predicting none, and the gaps weren't scored.", "properties": {"barrier for holes": {"bar": "missed, with values 0.38 eV off on average against a bar of 0.34, though its error in a change is 0.17 where predicting no change has 0.49", "least_change_taken_as_resolved": "0.65 eV"}}, "failed": {"barrier for electrons": "an error in a change of 0.34 eV, against a bar of 0.17 and 0.33 for predicting no change"}}, "limits": "The atoms are at rest and the interfaces abrupt. Each layer is taken as coherent and uniform, whether or not it could be grown so. This method's gaps are mostly too small, by up to about 0.3 eV in cubic III–V compounds, 0.5 in cubic II–VI ones and 0.9 in ZnO, so it can close a narrow gap that is really open. Real interfaces between families mix and dope each other, which is left out. Against the centre of the top levels in cells of 256 atoms, in r²SCAN without spin–orbit coupling, an alloy's valence edge was mostly within 0.04 eV, but up to 0.12 too low in alloys of very unlike anions, whose highest, partly localised level lay up to 0.18 above it. The small cell also mixes the valleys, so the conduction edge can lie 0.3 eV above the cell's lowest level, and is then uncertain by about 0.1.", "definition": "A barrier is the step in energy that a carrier meets in passing from the first layer into the second, as the mean of the superlattice's two interfaces. For electrons it is the second layer's conduction edge less the first's, and for holes the first layer's valence edge less the second's.", "barriers_eV": {"HSE06": {"electrons": -0.085, "holes": 0.515}, "HSE06 with spin–orbit coupling": {"electrons": -0.085, "holes": 0.419}}, "alignment_as_calculated": "of type II, with electrons in the second layer and holes in the first, whose edges lie 1.27 eV apart, though its smaller barrier is near enough to zero for the method's error to change the type", "first_layer": {"material": "In0.9375Ga0.0625P", "cell": "one special quasirandom structure of 32 atoms", "unstrained_a_by_Vegards_law_A": 5.857, "mean_strain_in_plane_percent": 0.48, "strain_along_growth_axis_percent": -0.32, "mean_tensile_stress_in_plane_GPa": 0.7, "mean_bond_lengths_A": {"Ga–P": 2.406, "In–P": 2.551}, "band_gap_eV": {"HSE06": 1.367, "HSE06 with spin–orbit coupling": 1.351}, "HSE06_valleys_above_conduction_edge_eV": {"Γ": [0.0], "L": [0.75, 0.75, 0.82, 0.82], "X": [0.97, 0.97, 0.97], "Δ": [1.02, 1.02, 1.03]}, "splitting_of_top_two_valence_bands_from_its_parents_under_this_strain_eV": 0.038, "small_cells_own_highest_level_above_the_valence_edge_eV": 0.002, "structure_before_relaxing": {"cell_A": [[8.323, 0.0, 0.0], [0.0, 11.77, 0.0], [0.0, 0.0, 8.259]], "symbols": ["In", "P", "In", "P", "In", "P", "In", "P", "In", "P", "In", "P", "In", "P", "In", "P", "In", "P", "In", "P", "In", "P", "In", "P", "In", "P", "In", "P", "In", "P", "Ga", "P"], "positions_A": [[0.0, 0.0, 1.032], [0.0, 1.471, 3.097], [2.081, 2.942, 3.097], [2.081, 4.414, 1.032], [0.0, 0.0, 5.162], [0.0, 1.471, 7.227], [2.081, 2.942, 7.227], [2.081, 4.414, 5.162], [0.0, 5.885, 1.032], [0.0, 7.356, 3.097], [2.081, 8.828, 3.097], [2.081, 10.299, 1.032], [0.0, 5.885, 5.162], [0.0, 7.356, 7.227], [2.081, 8.828, 7.227], [2.081, 10.299, 5.162], [4.161, 0.0, 1.032], [4.161, 1.471, 3.097], [6.242, 2.942, 3.097], [6.242, 4.414, 1.032], [4.161, 0.0, 5.162], [4.161, 1.471, 7.227], [6.242, 2.942, 7.227], [6.242, 4.414, 5.162], [4.161, 5.885, 1.032], [4.161, 7.356, 3.097], [6.242, 8.828, 3.097], [6.242, 10.299, 1.032], [4.161, 5.885, 5.162], [4.161, 7.356, 7.227], [6.242, 8.828, 7.227], [6.242, 10.299, 5.162]]}, "structure_after_relaxing": {"cell_A": [[8.323, 0.0, 0.0], [0.0, 11.77, 0.0], [0.0, 0.0, 8.256]], "symbols": ["In", "P", "In", "P", "In", "P", "In", "P", "In", "P", "In", "P", "In", "P", "In", "P", "In", "P", "In", "P", "In", "P", "In", "P", "In", "P", "In", "P", "In", "P", "Ga", "P"], "positions_A": [[-0.02, -0.034, 1.013], [-0.01, 1.445, 3.096], [2.081, 2.939, 3.096], [2.081, 4.448, 1.022], [-0.02, -0.034, 5.179], [0.0, 1.475, 7.224], [2.081, 2.946, 7.224], [2.081, 4.448, 5.17], [-0.019, 5.911, 1.011], [0.0, 7.362, 3.096], [2.081, 8.823, 3.096], [2.081, 10.301, 1.032], [-0.019, 5.911, 5.181], [-0.103, 7.451, 7.224], [2.081, 8.822, 7.224], [2.081, 10.301, 5.16], [4.182, -0.034, 1.013], [4.171, 1.445, 3.096], [6.242, 2.931, 3.096], [6.242, 4.417, 1.032], [4.182, -0.034, 5.179], [4.161, 1.475, 7.224], [6.242, 2.938, 7.224], [6.242, 4.417, 5.16], [4.18, 5.911, 1.011], [4.161, 7.362, 3.096], [6.242, 8.823, 3.096], [6.242, 10.212, 0.932], [4.18, 5.911, 5.181], [4.264, 7.451, 7.224], [6.242, 8.827, 7.224], [6.242, 10.212, 5.261]]}}, "second_layer": {"material": "Zn0.4375Cd0.5625Se", "cell": "one special quasirandom structure of 32 atoms", "unstrained_a_by_Vegards_law_A": 5.911, "mean_strain_in_plane_percent": -0.44, "strain_along_growth_axis_percent": 0.34, "mean_tensile_stress_in_plane_GPa": -0.3, "mean_bond_lengths_A": {"Cd–Se": 2.634, "Zn–Se": 2.462}, "band_gap_eV": {"HSE06": 1.797, "HSE06 with spin–orbit coupling": 1.684}, "HSE06_valleys_above_conduction_edge_eV": {"Γ": [0.0], "L": [1.65, 1.65, 1.59, 1.59], "X": [2.08, 2.09, 1.96], "Δ": [2.2, 2.2, 2.13]}, "splitting_of_top_two_valence_bands_from_its_parents_under_this_strain_eV": 0.028, "small_cells_own_highest_level_above_the_valence_edge_eV": 0.006, "structure_before_relaxing": {"cell_A": [[8.323, 0.0, 0.0], [0.0, 11.77, 0.0], [0.0, 0.0, 8.382]], "symbols": ["Zn", "Se", "Zn", "Se", "Cd", "Se", "Cd", "Se", "Zn", "Se", "Zn", "Se", "Cd", "Se", "Zn", "Se", "Zn", "Se", "Cd", "Se", "Cd", "Se", "Cd", "Se", "Cd", "Se", "Zn", "Se", "Cd", "Se", "Cd", "Se"], "positions_A": [[0.0, 0.0, 1.048], [0.0, 1.471, 3.143], [2.081, 2.942, 3.143], [2.081, 4.414, 1.048], [0.0, 0.0, 5.238], [0.0, 1.471, 7.334], [2.081, 2.942, 7.334], [2.081, 4.414, 5.238], [0.0, 5.885, 1.048], [0.0, 7.356, 3.143], [2.081, 8.828, 3.143], [2.081, 10.299, 1.048], [0.0, 5.885, 5.238], [0.0, 7.356, 7.334], [2.081, 8.828, 7.334], [2.081, 10.299, 5.238], [4.161, 0.0, 1.048], [4.161, 1.471, 3.143], [6.242, 2.942, 3.143], [6.242, 4.414, 1.048], [4.161, 0.0, 5.238], [4.161, 1.471, 7.334], [6.242, 2.942, 7.334], [6.242, 4.414, 5.238], [4.161, 5.885, 1.048], [4.161, 7.356, 3.143], [6.242, 8.828, 3.143], [6.242, 10.299, 1.048], [4.161, 5.885, 5.238], [4.161, 7.356, 7.334], [6.242, 8.828, 7.334], [6.242, 10.299, 5.238]]}, "structure_after_relaxing": {"cell_A": [[8.323, 0.0, 0.0], [0.0, 11.77, 0.0], [0.0, 0.0, 8.388]], "symbols": ["Zn", "Se", "Zn", "Se", "Cd", "Se", "Cd", "Se", "Zn", "Se", "Zn", "Se", "Cd", "Se", "Zn", "Se", "Zn", "Se", "Cd", "Se", "Cd", "Se", "Cd", "Se", "Cd", "Se", "Zn", "Se", "Cd", "Se", "Cd", "Se"], "positions_A": [[0.04, -0.066, 1.095], [0.114, 1.434, 3.031], [2.058, 2.913, 3.08], [1.966, 4.44, 1.167], [0.043, -0.046, 5.202], [0.004, 1.298, 7.456], [2.068, 2.923, 7.394], [2.078, 4.274, 5.12], [0.039, 5.962, 1.094], [0.003, 7.485, 3.024], [2.058, 8.864, 3.084], [2.081, 10.291, 1.054], [0.048, 5.966, 5.2], [0.123, 7.356, 7.46], [2.057, 8.857, 7.409], [2.062, 10.061, 5.247], [4.125, -0.058, 1.09], [4.039, 1.46, 3.021], [6.252, 2.908, 3.087], [6.355, 4.572, 1.052], [4.109, -0.054, 5.195], [4.162, 1.323, 7.454], [6.259, 2.912, 7.404], [6.243, 4.412, 5.246], [4.119, 5.944, 1.084], [4.164, 7.586, 3.122], [6.269, 8.868, 3.082], [6.245, 10.416, 1.177], [4.113, 5.953, 5.186], [4.051, 7.46, 7.342], [6.277, 8.871, 7.414], [6.25, 10.191, 5.129]]}}, "superlattice_before_relaxing": {"cell_A": [[8.323, 0.0, 0.0], [0.0, 11.77, 0.0], [0.0, 0.0, 33.288]], "symbols": ["In", "P", "In", "P", "In", "P", "In", "P", "In", "P", "In", "P", "In", "P", "In", "P", "In", "P", "In", "P", "In", "P", "In", "P", "In", "P", "In", "P", "In", "P", "Ga", "P", "In", "P", "In", "P", "In", "P", "In", "P", "In", "P", "In", "P", "In", "P", "In", "P", "In", "P", "In", "P", "In", "P", "In", "P", "In", "P", "In", "P", "In", "P", "Ga", "P", "Zn", "Se", "Zn", "Se", "Cd", "Se", "Cd", "Se", "Zn", "Se", "Zn", "Se", "Cd", "Se", "Zn", "Se", "Zn", "Se", "Cd", "Se", "Cd", "Se", "Cd", "Se", "Cd", "Se", "Zn", "Se", "Cd", "Se", "Cd", "Se", "Zn", "Se", "Zn", "Se", "Cd", "Se", "Cd", "Se", "Zn", "Se", "Zn", "Se", "Cd", "Se", "Zn", "Se", "Zn", "Se", "Cd", "Se", "Cd", "Se", "Cd", "Se", "Cd", "Se", "Zn", "Se", "Cd", "Se", "Cd", "Se"], "positions_A": [[8.302, 11.736, 1.013], [8.313, 1.445, 3.096], [2.081, 2.939, 3.096], [2.081, 4.448, 1.022], [8.302, 11.736, 5.179], [0.0, 1.475, 7.224], [2.081, 2.946, 7.224], [2.081, 4.448, 5.17], [8.304, 5.911, 1.011], [0.0, 7.362, 3.096], [2.081, 8.823, 3.096], [2.081, 10.301, 1.032], [8.304, 5.911, 5.181], [8.22, 7.451, 7.224], [2.081, 8.822, 7.224], [2.081, 10.301, 5.16], [4.182, 11.736, 1.013], [4.171, 1.445, 3.096], [6.242, 2.931, 3.096], [6.242, 4.417, 1.032], [4.182, 11.736, 5.179], [4.161, 1.475, 7.224], [6.242, 2.938, 7.224], [6.242, 4.417, 5.16], [4.18, 5.911, 1.011], [4.161, 7.362, 3.096], [6.242, 8.823, 3.096], [6.242, 10.212, 0.932], [4.18, 5.911, 5.181], [4.264, 7.451, 7.224], [6.242, 8.827, 7.224], [6.242, 10.212, 5.261], [8.302, 11.736, 9.269], [8.313, 1.445, 11.352], [2.081, 2.939, 11.352], [2.081, 4.448, 9.278], [8.302, 11.736, 13.435], [0.0, 1.475, 15.48], [2.081, 2.946, 15.48], [2.081, 4.448, 13.427], [8.304, 5.911, 9.267], [0.0, 7.362, 11.352], [2.081, 8.823, 11.352], [2.081, 10.301, 9.288], [8.304, 5.911, 13.437], [8.22, 7.451, 15.48], [2.081, 8.822, 15.48], [2.081, 10.301, 13.416], [4.182, 11.736, 9.269], [4.171, 1.445, 11.352], [6.242, 2.931, 11.352], [6.242, 4.417, 9.289], [4.182, 11.736, 13.435], [4.161, 1.475, 15.48], [6.242, 2.938, 15.48], [6.242, 4.417, 13.416], [4.18, 5.911, 9.267], [4.161, 7.362, 11.352], [6.242, 8.823, 11.352], [6.242, 10.212, 9.188], [4.18, 5.911, 13.437], [4.264, 7.451, 15.48], [6.242, 8.827, 15.48], [6.242, 10.212, 13.517], [0.04, 11.704, 17.608], [0.114, 1.434, 19.543], [2.058, 2.913, 19.592], [1.966, 4.44, 17.68], [0.043, 11.724, 21.714], [0.004, 1.298, 23.969], [2.068, 2.923, 23.907], [2.078, 4.274, 21.632], [0.039, 5.962, 17.606], [0.003, 7.485, 19.537], [2.058, 8.864, 19.596], [2.081, 10.291, 17.567], [0.048, 5.966, 21.713], [0.123, 7.356, 23.973], [2.057, 8.857, 23.921], [2.062, 10.061, 21.759], [4.125, 11.712, 17.603], [4.039, 1.46, 19.533], [6.252, 2.908, 19.6], [6.355, 4.572, 17.564], [4.109, 11.716, 21.708], [4.162, 1.323, 23.966], [6.259, 2.912, 23.916], [6.243, 4.412, 21.758], [4.119, 5.944, 17.596], [4.164, 7.586, 19.634], [6.269, 8.868, 19.594], [6.245, 10.416, 17.689], [4.113, 5.953, 21.698], [4.051, 7.46, 23.854], [6.277, 8.871, 23.927], [6.25, 10.191, 21.642], [0.04, 11.704, 25.995], [0.114, 1.434, 27.931], [2.058, 2.913, 27.98], [1.966, 4.44, 26.068], [0.043, 11.724, 30.102], [0.004, 1.298, 32.356], [2.068, 2.923, 32.294], [2.078, 4.274, 30.02], [0.039, 5.962, 25.994], [0.003, 7.485, 27.924], [2.058, 8.864, 27.984], [2.081, 10.291, 25.955], [0.048, 5.966, 30.1], [0.123, 7.356, 32.36], [2.057, 8.857, 32.309], [2.062, 10.061, 30.147], [4.125, 11.712, 25.99], [4.039, 1.46, 27.921], [6.252, 2.908, 27.987], [6.355, 4.572, 25.952], [4.109, 11.716, 30.095], [4.162, 1.323, 32.354], [6.259, 2.912, 32.304], [6.243, 4.412, 30.146], [4.119, 5.944, 25.984], [4.164, 7.586, 28.022], [6.269, 8.868, 27.982], [6.245, 10.416, 26.077], [4.113, 5.953, 30.086], [4.051, 7.46, 32.242], [6.277, 8.871, 32.314], [6.25, 10.191, 30.029]]}, "superlattice_after_relaxing": {"cell_A": [[8.323, 0.0, 0.0], [0.0, 11.77, 0.0], [0.0, 0.0, 33.288]], "symbols": ["In", "P", "In", "P", "In", "P", "In", "P", "In", "P", "In", "P", "In", "P", "In", "P", "In", "P", "In", "P", "In", "P", "In", "P", "In", "P", "In", "P", "In", "P", "Ga", "P", "In", "P", "In", "P", "In", "P", "In", "P", "In", "P", "In", "P", "In", "P", "In", "P", "In", "P", "In", "P", "In", "P", "In", "P", "In", "P", "In", "P", "In", "P", "Ga", "P", "Zn", "Se", "Zn", "Se", "Cd", "Se", "Cd", "Se", "Zn", "Se", "Zn", "Se", "Cd", "Se", "Zn", "Se", "Zn", "Se", "Cd", "Se", "Cd", "Se", "Cd", "Se", "Cd", "Se", "Zn", "Se", "Cd", "Se", "Cd", "Se", "Zn", "Se", "Zn", "Se", "Cd", "Se", "Cd", "Se", "Zn", "Se", "Zn", "Se", "Cd", "Se", "Zn", "Se", "Zn", "Se", "Cd", "Se", "Cd", "Se", "Cd", "Se", "Cd", "Se", "Zn", "Se", "Cd", "Se", "Cd", "Se"], "positions_A": [[8.345, 11.703, 1.149], [8.325, 1.49, 3.158], [2.082, 2.976, 3.183], [2.082, 4.413, 1.088], [8.306, 11.769, 5.236], [0.006, 1.506, 7.28], [2.084, 2.976, 7.29], [2.083, 4.49, 5.247], [8.338, 5.856, 1.161], [0.002, 7.407, 3.158], [2.08, 8.869, 3.09], [2.077, 10.238, 0.944], [8.301, 5.945, 5.243], [8.222, 7.486, 7.284], [2.083, 8.859, 7.252], [2.082, 10.332, 5.177], [4.135, 11.701, 1.138], [4.16, 1.487, 3.153], [6.242, 2.966, 3.122], [6.238, 4.459, 1.073], [4.183, 11.769, 5.236], [4.163, 1.504, 7.284], [6.246, 2.967, 7.27], [6.244, 4.442, 5.203], [4.144, 5.86, 1.175], [4.16, 7.412, 3.165], [6.244, 8.866, 3.196], [6.241, 10.312, 1.114], [4.187, 5.945, 5.241], [4.269, 7.491, 7.274], [6.246, 8.865, 7.297], [6.245, 10.251, 5.35], [8.31, 11.768, 9.328], [8.321, 1.493, 11.397], [2.092, 2.978, 11.412], [2.087, 4.482, 9.338], [8.313, 11.788, 13.478], [0.006, 1.411, 15.593], [2.073, 2.874, 15.491], [2.089, 4.467, 13.507], [8.311, 5.945, 9.327], [0.009, 7.38, 11.423], [2.088, 8.848, 11.399], [2.085, 10.326, 9.33], [8.311, 5.936, 13.522], [8.23, 7.456, 15.576], [2.07, 8.827, 15.461], [2.085, 10.357, 13.448], [4.184, 11.767, 9.335], [4.178, 1.48, 11.417], [6.246, 2.971, 11.391], [6.247, 4.454, 9.329], [4.192, 11.785, 13.516], [4.168, 1.441, 15.624], [6.262, 2.869, 15.47], [6.248, 4.435, 13.473], [4.184, 5.944, 9.306], [4.166, 7.381, 11.39], [6.248, 8.842, 11.401], [6.248, 10.247, 9.255], [4.188, 5.94, 13.483], [4.269, 7.531, 15.464], [6.264, 8.826, 15.429], [6.259, 10.266, 13.535], [0.002, 11.766, 17.447], [0.102, 1.397, 19.483], [2.05, 2.89, 19.515], [1.96, 4.48, 17.616], [0.037, 11.699, 21.657], [-0.004, 1.266, 23.915], [2.061, 2.893, 23.84], [2.069, 4.243, 21.562], [-0.012, 6.044, 17.444], [0.0, 7.459, 19.479], [2.057, 8.839, 19.603], [2.083, 10.364, 17.641], [0.044, 5.943, 21.649], [0.116, 7.327, 23.91], [2.059, 8.817, 23.894], [2.055, 10.036, 21.748], [4.163, 11.776, 17.468], [4.041, 1.43, 19.491], [6.247, 2.869, 19.603], [6.354, 4.516, 17.542], [4.102, 11.683, 21.656], [4.157, 1.294, 23.909], [6.254, 2.884, 23.879], [6.237, 4.397, 21.73], [4.154, 5.999, 17.448], [4.157, 7.549, 19.58], [6.263, 8.842, 19.485], [6.245, 10.311, 17.48], [4.101, 5.927, 21.648], [4.049, 7.42, 23.815], [6.27, 8.843, 23.833], [6.244, 10.165, 21.535], [0.033, 11.656, 25.93], [0.112, 1.371, 27.881], [2.052, 2.861, 27.916], [1.96, 4.401, 26.007], [0.045, 11.654, 30.053], [-0.002, 1.375, 32.228], [2.087, 3.01, 32.294], [2.075, 4.24, 29.94], [0.036, 5.934, 25.926], [0.002, 7.463, 27.851], [2.06, 8.835, 27.943], [2.08, 10.256, 25.912], [0.043, 5.92, 29.998], [0.108, 7.343, 32.249], [2.07, 8.851, 32.34], [2.067, 9.991, 30.121], [4.124, 11.673, 25.92], [4.039, 1.415, 27.854], [6.256, 2.855, 27.95], [6.355, 4.533, 25.92], [4.105, 11.644, 30.003], [4.16, 1.355, 32.201], [6.233, 2.999, 32.331], [6.239, 4.382, 30.088], [4.118, 5.904, 25.951], [4.162, 7.551, 27.991], [6.265, 8.843, 27.932], [6.239, 10.37, 26.006], [4.108, 5.913, 30.051], [4.045, 7.357, 32.279], [6.243, 8.868, 32.342], [6.246, 10.123, 30.003]]}, "run_times": ["r²SCAN+rVV10 relaxation of a strained layer in VASP, 2 runs (32 atoms): 1,581 to 1,960 s each on 16 vCPUs (AMD EPYC).", "r²SCAN and HSE06 levels of a strained layer in VASP, 2 runs (32 atoms): 1,643 to 2,995 s each on 16 vCPUs (AMD EPYC, Intel Xeon).", "r²SCAN levels of a strained layer, without and with spin–orbit coupling, in VASP, 2 runs (32 atoms): 524 to 902 s each on 16 vCPUs (AMD EPYC).", "r²SCAN relaxation of the superlattice in VASP (128 atoms): 2,497 s on 60 vCPUs (Intel Xeon)."]}